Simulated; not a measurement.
{"property": "core-level binding energies and their shifts (XPS)", "surface": "bare Ge(100), with buckled dimers (p(2×2))", "species": "CH2 (methylene), after a reaction on the surface. Its C is bonded to 2 Ge of the surface. It has gone into one of the slab's bonds. Within the slab 1 Ge–Ge bond opened.", "structure_from": "r²SCAN+rVV10 in our DFT code relaxed it, after a search with a learned potential. That search was for the whole adsorbate and met this product on the way, so other products may lie lower, and the barrier to it wasn't calculated. In that functional it lies at -4.05 eV from the clean slab and the free adsorbate.", "series": ["Core levels of the products of the adsorption of CHx on bare Ge(100), with buckled dimers (p(2×2)), changing the number of H"], "slab": "The slab was cut from the bulk crystal, with 7 atomic layers and an H-capped back. The lowest 2 layers and their H are held. Here its cell has 56 Ge, 18 H and C in all, on 1.28 nm², which makes 0.78 of the added species per nm². The p(2×2) buckling stands in for the real face's closely related c(4×2).", "definition": "A binding energy is the energy that takes one electron out of that atom's core shell, with the other electrons relaxed and the nuclei held, as in the main line of an X-ray photoelectron spectrum (XPS). It counts from the clean face's vacuum level, with the substrate's own lines held where they are on the clean face, as spectra are aligned in practice. A measured spectrum counts from the sample's Fermi level, and so lies several eV lower, so it's the distances between the lines here, the substrate's included, that compare with one. A shift is this line less the other, so that a positive one is a higher binding energy. Its initial-state part is the change in the depth of the shell's Kohn–Sham level without a hole, and its final-state part is the rest, which is negative where the hole is better screened. Satellites, multiplets and vibrations are left out.", "method": "Plane-wave PAW DFT in VASP 6.6.1, in r²SCAN, HSE06 and PBEsol, all on that one structure, with a cutoff of 450 eV, real-space projectors, Gaussian smearing of 0.05 eV, a shifted 2×2 mesh, and the Coulomb kernel cut off across the vacuum. The PAW files are Ge_d, H and C. Each energy is the difference of two self-consistent total energies, with and without the hole (ΔSCF). The hole is spherical and has no spin, and the rest of the core is frozen. The runs have no spin. The electron leaves the slab. Our own classical correction turns the thin slab, with a hole in every cell, into a thick solid with one hole. It treats the hole as a charge in a layered dielectric (after Komsa and Pasquarello, Phys. Rev. Lett. 110, 095505, 2013), whose permittivity is the slab's own answer to a field in r²SCAN. With a hole the bands' fillings are held, with few or no empty bands, so VASP's warnings of too few bands and of their order are expected. The energy is minimised until a step gains under 3 meV, or for at most 16 steps (twice, if those still gain over 30), in PBEsol from the ground state's orbitals, and then in each other functional from the last one's. That aims at the state which grows out of the ground state, though where the hole pulls an empty level down, electrons can drift into it. Ge's 3d shell is in the valence, so a hole in its 3p shell stands in for one in 3d. HSE06 took one point of that mesh, plus r²SCAN's change from there to the whole mesh. Charges are Bader's, from critic2, and count the hole's own. They're only a rough guide to a shift, since a hole makes its atom's basin swell, and the border between two atoms of one element moves easily. So a species' gain of Bader electrons overstates what the hole draws from the slab, most of all where its atom is bonded to the surface. A bond here is a distance within about 0.4 Å of the sum of two covalent radii.", "scale": "The calculation gives only differences, so each functional is made to match one measured line of each element, which no shift depends on: C 1s at 290.84 eV in CH4 gas (as given by Wang and Chong, 2025); Ge 3d5/2 at 36.85 eV in GeH4 gas (our estimate from the unresolved doublet's 36.9 eV in Perry and Jolly, 1973, on a later calibration).", "known_errors": "Our lab check was on bare and ended faces of Si, Ge, diamond and SiC, small organic molecules on Si and Ge, and bare III–V faces. r²SCAN missed 31 measured shifts between two lines of one element in one sample by 0.12 eV on average, or 25% of their mean size (HSE06 by 0.12 eV and PBEsol by 0.14 eV), and by 0.6 at most, and had the right sign in 24 of the 25 of 0.2 eV or more. It missed 6 distances between lines of unlike elements by 0.17 eV on average, or 0.06% (HSE06 by 0.16 eV and PBEsol by 0.24 eV), and by 0.3 at most. In a change of those from one species or surface to another it missed by 0.23 eV, or 25% of the changes' mean size. That met our own marks. On the molecules by which we chose the PAW files, r²SCAN's shifts differed on average from those of all-electron PySCF, whose whole core relaxes, by 0.05 eV for C (1%; 10 molecules; 0.03 eV in the final-state part alone) and 0.04 eV for Ge (1%; 5 molecules; 0.10 eV in the final-state part alone). In tests on a few insulators and semiconductors, a line moved by 0.03 eV on average and 0.16 at most with the holes twice as far apart, at the same coverage (21 holes, in PBEsol); by 0.03 eV on average and 0.10 at most with a thicker slab (9 holes, in PBEsol); by 0.01 eV on average and 0.08 at most with a finer k-mesh (15 holes, in PBEsol); by 0.03 eV on average and 0.13 at most with a cutoff of 600 eV and exact projectors (9 holes, in r²SCAN). No shift of a surface species from a free molecule was checked against measurements, and such a one also has the error of the face's vacuum level. The lines are for this coverage, and include the field of the species in the other cells. In three PBEsol tests outside metals, a quarter of the coverage moved a line by 0.14 to 0.37 eV, or 14 to 27% of the species' change to the vacuum level. A line also depends on its structure: bonds 0.02 Å shorter moved one molecule's Hf 4f by 0.22 eV.", "substrate": {"about": "Its own lines are of a hole on one atom near the clean slab's middle, which is only 4 Å under its outermost atoms, moved by their initial-state shifts to the mean of that element's atoms there.", "binding_energy_eV": {"Ge 3d5/2": {"r²SCAN": 33.8, "HSE06": 33.82, "PBEsol": 33.82}}, "standard_deviation_of_those_atoms'_levels_in_r²SCAN_eV": {"Ge": 0.07}, "electronic_permittivity_in_the_slab's_middle_in_r²SCAN": 14.7, "change_of_the_vacuum_level_from_the_clean_face's_in_r²SCAN_eV": -0.18}, "lines": [{"line": "C 1s", "atom": "C1", "which_is": "C in CH2, bonded to 2 H, and to 2 Ge of the surface", "atoms_like_it_with_itself": 1, "bond_lengths_ang": {"H": [1.09, 1.09], "surface Ge": [1.91, 2.08]}, "height_over_the_clean_face's_outermost_heavy_atom_ang": 0.8, "binding_energy_eV": {"r²SCAN": 288.32, "HSE06": 288.34, "PBEsol": 288.4}, "shifts": [{"from": "free CH4's C bonded to 4 H", "eV": {"r²SCAN": -2.52, "HSE06": -2.5, "PBEsol": -2.44}, "initial-state_part_in_r²SCAN_eV": 1.57, "final-state_part_in_r²SCAN_eV": -4.09}], "in_r²SCAN": {"bader_charge_without_and_with_the_hole_e": [-0.77, -1.3], "species'_gain_of_bader_electrons_with_the_hole": 0.78, "correction_for_the_hole's_images_already_included_eV": 2.23}}, {"line": "Ge 3d5/2", "atom": "Ge2", "which_is": "surface Ge bonded to 2 Ge, and to C of the species", "atoms_like_it_with_itself": 1, "bond_lengths_ang": {"Ge": [2.5, 2.5], "species C": [2.08]}, "height_over_the_clean_face's_outermost_heavy_atom_ang": 0.0, "binding_energy_eV": {"r²SCAN": 33.48, "HSE06": 33.5, "PBEsol": 33.57}, "shifts": [{"from": "the substrate's own line", "eV": {"r²SCAN": -0.32, "HSE06": -0.32, "PBEsol": -0.25}, "initial-state_part_in_r²SCAN_eV": -0.33, "final-state_part_in_r²SCAN_eV": 0.01}], "in_r²SCAN": {"bader_charge_without_and_with_the_hole_e": [0.35, 0.17], "correction_for_the_hole's_images_already_included_eV": 2.13}}, {"line": "Ge 3d5/2", "atom": "Ge3", "which_is": "surface Ge bonded to 2 Ge, and to C of the species", "atoms_like_it_with_itself": 1, "bond_lengths_ang": {"Ge": [2.44, 2.44], "species C": [1.91]}, "height_over_the_clean_face's_outermost_heavy_atom_ang": -0.6, "doubt": "Its energy was slow to settle, probably as electrons drifted into a level that the hole pulls down. So every functional's value may include some or all of that transfer, and a measured line may be split, or lie higher. ", "binding_energy_eV": {"r²SCAN": 34.07, "HSE06": 34.2, "PBEsol": 34.08}, "shifts": [{"from": "the substrate's own line", "eV": {"r²SCAN": 0.27, "HSE06": 0.38, "PBEsol": 0.26}, "initial-state_part_in_r²SCAN_eV": 0.4, "final-state_part_in_r²SCAN_eV": -0.13}], "in_r²SCAN": {"bader_charge_without_and_with_the_hole_e": [0.46, 0.17], "correction_for_the_hole's_images_already_included_eV": 2.09}}], "agreement_of_the_functionals": {"shifts_whose_sign_they_agree_on": 3, "shifts_whose_sign_they_disagree_on": 0, "their_mean_span": "0.09 eV, or 9% of the shifts' mean size"}, "clean_face's_top_atoms'_binding_energies_in_r²SCAN_eV": ["Ge bonded to 3 Ge, 0.0 Å deep: 33.29", "Ge bonded to 4 Ge, 1.6 Å deep: 33.65", "Ge bonded to 3 Ge, 0.8 Å deep: 33.86"], "structure": {"about": "In Å, with z along the outward normal. The atoms with lines are numbered, and the rest of the species and the slab's nearest atoms follow.", "cell_ang": [[11.313, 0.0, 0.0], [0.0, 11.313, 0.0], [0.0, 0.0, 22.0]], "atoms": ["C1 0.00 0.00 0.00", "Ge2 1.36 -1.36 -0.79", "Ge3 -0.94 0.94 -1.38", "H 0.61 0.67 0.62", "H -0.67 -0.60 0.62", "Ge -2.79 -0.26 -2.42", "Ge 0.26 2.79 -2.42", "Ge 0.09 -2.77 -2.42", "Ge 2.77 -0.09 -2.42", "Ge -1.34 -1.48 -4.00", "Ge 1.49 1.34 -4.00"]}, "run_times": ["the ground state of a slab in VASP, in PBEsol and then r²SCAN, with its answer to a field (75 atoms): 1,052 s on 16 vCPUs (Intel Xeon).", "the ground state of a slab in VASP, in PBEsol and then r²SCAN and then HSE06 (75 atoms): 1,955 s on 16 vCPUs (AMD EPYC).", "a core hole of a slab in VASP, in PBEsol and then r²SCAN, 3 runs (75 atoms): 340 to 560 s each on 16 vCPUs (AMD EPYC).", "a core hole of a slab in VASP, in PBEsol and then r²SCAN and then HSE06, 3 runs (75 atoms): 1,045 to 1,717 s each on 16 vCPUs (AMD EPYC)."]}